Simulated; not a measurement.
{"formula": "FeNiGe", "space_group": "P6_3/mmc", "property": "altermagnetism and spin splitting", "method": {"name": "r²SCAN", "program": "dft", "known_error": "Its classing of a given order agreed with a second analysis for all 137 antiferromagnets in our tests, so it is as sure as the calculated order and structure."}, "notes": ["The remaining notes are on the crystal's structure and ground state.", "r²SCAN puts the magnetic metals Cr, Fe and Co too low in energy beside many of their compounds, so one that has been made can seem unstable, most of all where that element is among its competing phases.", "r²SCAN can give a metal moments that are too large, or that the real one lacks, and can choose the wrong order."], "caution": "The crystal's structure or ground state is in some doubt; see the notes after the results.", "structure": {"cell": {"a": 4.069, "c": 5.074}, "sites": [["Fe", "2a", 0, 0, 0], ["Ni", "2c", "1/3", "2/3", 0.25], ["Ge", "2d", "1/3", "2/3", 0.75]], "relaxed_in": "r²SCAN", "starting_structure": "a calculated one from the Open Quantum Materials Database"}, "values": {"is_altermagnet": false, "largest_spin_moment_within_a_sphere_μB": 2.79, "best_other_order_less_best_altermagnet_meV_per_magnetic_atom": -386}, "ground_state": {"method": "r²SCAN", "program": "dft", "energy_above_hull_meV_per_atom": 52, "magnetic_order": "antiferromagnetic"}, "notes_on_the_results": {"notes": ["In the calculated order, spins are parallel out to 2.54 Å, and opposed in 2/3 of the Fe–Fe pairs at 4.07 Å and in 2/3 at 4.80 Å. The real crystal's pattern can be another.", "It isn't an altermagnet, since a translation takes one spin's atoms to the other's, which makes the two spins' bands the same at every k-point. Of the orders that were searched, the best altermagnet lies 386 meV per Fe higher. That compares the best order of each sort on the structure and k-points of the search's rougher runs, and so leaves out what each gains by relaxing.", "The remaining notes are on the crystal's structure and ground state.", "In its magnetic order, a distortion strains the crystal by up to 2.1% and shifts atoms by up to 0.03 Å, which is averaged out in the structure that is given."]}}